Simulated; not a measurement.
{"formula": "MnGe13Si17P", "space_group": "Pm", "property": "magnetic ordering temperature, exchange couplings and magnons", "method": {"name": "r²SCAN linear response, with a classical Monte Carlo", "program": "The DFT code and UppASD 6.0.2", "known_error": "On insulators it came within a fifth of the measured ordering temperature for 10 of 16 in our first test, but within a quarter for only 3 of 11 in a second, where it gave 0.5 to 5 times the measured one."}, "notes": ["The spins are turned slightly, with all the electrons free to relax, and the energy is mapped on E = −Σ J e·e over pairs of unit vectors, so a positive J favours parallel spins.", "The response is on a k-mesh of 30 points, with 652 empty bands and a smearing of 0.05 eV.", "The Curie–Weiss temperature is much rougher than an ordering temperature, and can have the wrong sign where couplings compete.", "A coupling's neighbours are the number of such pairs that an atom of its first site has, on average.", "With the same couplings, quantum spins S would have mean-field and Curie–Weiss temperatures (S + 1)/S times as large as these classical ones.", "For Cr, Mn, Fe and Ni, r²SCAN's couplings are about 1.1 to 1.7 times too strong (judging by Alaei et al., arXiv:2504.15764). Classical spins order too low, which partly hides that in the temperature.", "An element's sites are numbered as they come in the structure.", "The remaining notes are on the crystal's structure and ground state.", "r²SCAN can choose the wrong magnetic order, or give one to a crystal that really has none."], "caution": "Some of these results are doubtful; see the notes after them.", "structure": {"cell": {"a": 5.581, "b": 3.918, "c": 30.916, "beta": 90.45}, "sites": [["Mn", "1a", -0.0259, 0, -0.0018], ["Ge", "1a", 0.0214, 0, 0.6246], ["Ge", "1a", 0.0327, 0, 0.8787], ["Ge", "1a", 0.0115, 0, 0.1208], ["Ge", "1a", 0.2634, 0, 0.4359], ["Ge", "1a", 0.2747, 0, 0.69], ["Ge", "1b", 0.5028, 0.5, 0.1856], ["Ge", "1b", 0.5217, 0.5, 0.9388], ["Ge", "1b", 0.5248, 0.5, 0.4358], ["Ge", "1b", 0.5343, 0.5, 0.6891], ["Ge", "1b", 0.7528, 0.5, 0.1212], ["Ge", "1b", 0.7659, 0.5, 0.2495], ["Ge", "1b", 0.7771, 0.5, 0.5012], ["Ge", "1b", 0.7876, 0.5, 0.7544], ["Si", "1a", 0.0126, 0, 0.372], ["Si", "1a", 0.037, 0, 0.7544], ["Si", "1a", 0.0271, 0, 0.5006], ["Si", "1a", 0.0167, 0, 0.2486], ["Si", "1a", 0.2542, 0, 0.1858], ["Si", "1a", 0.279, 0, 0.9434], ["Si", "1a", 0.2673, 0, 0.3109], ["Si", "1a", 0.2789, 0, 0.5623], ["Si", "1a", 0.2896, 0, 0.8159], ["Si", "1a", 0.2608, 0, 0.0573], ["Si", "1b", 0.5198, 0.5, 0.5634], ["Si", "1b", 0.5103, 0.5, 0.3118], ["Si", "1b", 0.5304, 0.5, 0.8166], ["Si", "1b", 0.4932, 0.5, 0.0591], ["Si", "1b", 0.7719, 0.5, 0.6248], ["Si", "1b", 0.7844, 0.5, 0.8778], ["Si", "1b", 0.7703, 0.5, 0.3724], ["P", "1b", 0.7466, 0.5, 0.0034]], "relaxed_in": "r²SCAN", "starting_structure": "a calculated one from the Open Quantum Materials Database"}, "values": {"neel_temperature_K": 93, "mean_field_temperature_K": 380, "curie_weiss_temperature_K": -354, "model_keeps_the_order": true, "magnon_bandwidth_meV": 62, "fastest_magnon_speed_km_per_s": 36, "mean_spins_with_what_they_induce_μB": {"Mn": 3.71}, "chief_couplings": [{"pair": "Mn–Mn", "distance_Å": 3.92, "neighbours": 2, "spins": "opposed", "J_meV": -41.8}, {"pair": "Mn–Mn", "distance_Å": 5.58, "neighbours": 2, "spins": "parallel", "J_meV": -3.3}, {"pair": "Mn–Mn", "distance_Å": 6.82, "neighbours": 4, "spins": "opposed", "J_meV": -2.8}, {"pair": "Mn–Mn", "distance_Å": 7.84, "neighbours": 2, "spins": "parallel", "J_meV": 4.6}]}, "ground_state": {"method": "r²SCAN", "program": "dft", "energy_above_hull_meV_per_atom": 53, "magnetic_order": "antiferromagnetic"}, "notes_on_the_results": {"notes": ["In this calculation it is an insulator, with a gap of 0.22 eV. That is judged on a k-mesh, between whose points so narrow a gap may close. The moment on Si10 (0.10 μB) counts as induced, and not as a spin.", "All of one atom's couplings add up to: Mn +98.3 meV. In such a sum each counts as positive where it favours this order. The model fades them out between 7 and 14 Å, and each sum is of the faded ones, though the chief couplings are given whole. In the model, parallel spins lie 95 meV per spin above this order, with the structure held.", "In the model this order is stable against every small turn, so no spiral, canting or other order lies lower.", "In one direction its order has next to no stiffness, since its layers or chains are hardly coupled or since couplings cancel, and a lone layer or chain of such spins never quite orders. So the Monte Carlo's figure is only an estimate: the temperature at which the order spreads across the finite sample that was simulated, or across one of its layers. Whether and where the real crystal orders would depend on its anisotropy and on quantum fluctuations, which are left out.", "The magnons are from linear spin-wave theory without anisotropy. The long waves' speed in the slowest direction couldn't be settled.", "The remaining notes are on the crystal's structure and ground state.", "Calculated moments can open a gap as narrow as this crystal's in one that is really a metal, as r²SCAN's do in TaSe₂, though a real gap may also be wider."]}, "run_times": {"this_property": ["r²SCAN single point (64 atoms, 18 k-points, spin-polarised, light settings): 1.7 min on 16 vCPUs (Intel Xeon).", "r²SCAN single point with exchange couplings (64 atoms, 30 k-points, spin-polarised): 28 min on 32 vCPUs (Intel Xeon).", "UppASD, classical Heisenberg Monte Carlo temperature scan with the model's ground state and spin waves (2 spins and 30 couplings per cell, supercells of some thousands of spins): 20 s on 16 vCPUs (AMD EPYC).", "Together these used 15 vCPU-hours."]}}